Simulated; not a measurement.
{"formula": "AgZnPS4", "space_group": "Pna2_1", "property": "piezoelectric response", "method": {"name": "r²SCAN, from the Berry phases and stresses of strained cells, the Born charges and the vibrations at Γ, at 0 K", "program": "dft", "known_error": "In our tests of r²SCAN on three crystals like wurtzite, d₃₃ was 2 to 20% from the measured one, and a soft crystal's coefficients, or those whose electrons' and atoms' parts largely cancel, can be much further off."}, "notes": ["The coefficients are the independent ones of one domain, in Voigt's notation, with x along a and y in the plane of a and b. e is for a held strain, and d for a free crystal.", "The remaining notes are on the crystal's structure and ground state.", "r²SCAN puts Cu's and Ag's filled d levels too high, so such a compound's gap is typically 0.6 to 1.1 eV too narrow, and can close."], "caution": "Some of these results are doubtful; see the notes after them.", "structure": {"cell": {"a": 12.589, "b": 7.609, "c": 6.117}, "sites": [["Ag", "4a", 0.0731, 0.2195, 0], ["Zn", "4a", 0.1589, 0.4846, 0.4966], ["P", "4a", 0.0952, 0.7314, 0.9945], ["S", "4a", 0.0624, 0.2326, 0.4133], ["S", "4a", 0.113, 0.7482, 0.3295], ["S", "4a", 0.168, 0.9465, 0.8549], ["S", "4a", 0.1696, 0.5099, 0.881]], "relaxed_in": "r²SCAN", "starting_structure": "a measured one from the Crystallography Open Database"}, "values": {"largest_longitudinal_e_C_per_m2": 0.18, "largest_longitudinal_d_pC_per_N": 3.2, "largest_shear_d_pC_per_N": 6.7, "size_of_hydrostatic_d_pC_per_N": 0.9, "largest_longitudinal_g_mV_m_per_N": 41.2, "largest_thickness_coupling_k2_percent": 0.5, "largest_shear_thickness_coupling_k2_percent": 1.2, "largest_clamped_film_e31f_C_per_m2": 0.21, "largest_harvesting_figure_GPa": 0.6, "e_C_per_m2": {"e15": -0.1, "e24": -0.14, "e31": -0.13, "e32": -0.13, "e33": 0.18}, "d_pC_per_N": {"d15": -5.5, "d24": -6.7, "d31": -1.9, "d32": -2.3, "d33": 3.2}, "elastic_constants_GPa": {"C11": 65.1, "C12": 30.9, "C13": 20.0, "C22": 69.6, "C23": 25.5, "C33": 85.3, "C44": 20.6, "C55": 17.4, "C66": 23.5}}, "ground_state": {"method": "r²SCAN", "program": "dft", "energy_above_hull_meV_per_atom": 0, "magnetic_order": "none"}, "notes_on_the_results": {"notes": ["The longitudinal e is largest in size along c, at +0.18 C/m². Of that, −0.49 comes from the electrons with the atoms held, and +0.67 from the atoms' shifts.", "A plate's most nearly longitudinal thickness vibration has a coupling k² of up to 0.5%, with the plate's normal along c. Along it, the static permittivity with the cell held is 8.7, and the stiffness against stretching is 85 GPa. A shear thickness vibration's k² is up to 1.2%, with the normal along b. Its motion is along (x, y, z) = (0.00, 0.00, 1.00), with an e of 0.14 C/m² in size and a stiffness at zero field of 20.6 GPa. The static permittivity along that normal is 8.4.", "In a film that its substrate holds in the plane, the transverse coefficient e₃₁,f, which is the charge on its faces for a stretch in the plane, is up to 0.21 C/m² in size, with the film's normal along (x, y, z) = (0.00, 0.89, 0.46). With that normal, e₃₁,f is +0.21 C/m² for a stretch along (x, y, z) = (0.00, −0.46, 0.89), against −0.01 for one across that. Of the +0.21, −0.47 comes from the electrons with the atoms held, and +0.68 from the atoms' shifts. The harvesting figure e₃₁,f²/ε is up to 0.6 GPa, with the normal along (x, y, z) = (0.00, 0.89, 0.46), where the film's relative permittivity is 8.5.", "In size, the largest longitudinal d is 3.2 pC/N, along c. The largest voltage coefficient g of a plate with electrodes on its faces, which is d over the free crystal's permittivity, both along its normal, is 41.2 mV m/N, along c. The largest shear coefficient of any cut is 6.7 pC/N in size, with the field along b, and the shear in a plane that contains the field. The hydrostatic coefficient, which is the polarisation that an equal pressure on all sides gives, is 0.9 pC/N in size. For a field along the polar axis, in whichever sense gives the larger result, the least of the three principal strain coefficients is −2.3 pC/N.", "The electrons' and the atoms' parts largely cancel, so e and the figures that follow from it are rough."]}, "run_times": {"this_property": ["r²SCAN DFPT Γ-point phonons, permittivity and Born charges with their ground state (28 atoms, 36 k-points, further k-points of its own for the field's response): 5.1 min on 16 vCPUs (AMD EPYC).", "r²SCAN single point with Berry-phase polarisation (28 atoms, 32 k-points): 3.1 min on 4 vCPUs (AMD EPYC).", "r²SCAN single point with Berry-phase polarisation, 6 runs (28 atoms, 32 k-points): 70 s to 2.5 min each on 16 vCPUs (AMD EPYC), summing to 8.4 min.", "Together these used 3.8 vCPU-hours."]}}